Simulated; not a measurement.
{"formula": "Sr5Ga2As6", "space_group": "Pbam", "property": "effective masses", "method": {"name": "r²SCAN+rVV10 without spin–orbit coupling or phonons, as the bare bands' conductivity masses, averaged over each edge's carriers at 300 K", "program": "The DFT code and BoltzTraP2 26.3.1"}, "notes": ["A carrier's mass is the harmonic mean over directions.", "The distance to the next band is the least at one k-point, among the states within 0.1 eV of the edge.", "Coordinates of k are in the reciprocal axes of the conventional cell."], "caution": "Some of these results are doubtful; see the notes after them.", "structure": {"cell": {"a": 11.981, "b": 13.714, "c": 4.259}, "sites": [["Sr", "2a", 0, 0, 0], ["Sr", "4g", 0.0861, 0.2545, 0], ["Sr", "4g", 0.1734, 0.5158, 0], ["Ga", "4h", 0.177, 0.7106, 0.5], ["As", "4g", 0.1622, 0.8121, 0], ["As", "4h", 0.0113, 0.4094, 0.5], ["As", "4h", 0.1587, 0.1, 0.5]], "relaxed_in": "r²SCAN+rVV10", "starting_structure": "a calculated one from the Alexandria database"}, "values": {"electron_mass_mₑ": 0.31, "electron_masses_by_direction_mₑ": {"along c": 0.17, "along b": 0.35, "along a": 1.2}, "electron_density_of_states_mass_mₑ": 0.61, "effective_density_of_conduction_states_at_300_K_per_cm3": 1.2e+19, "conduction_bottom_at": "near k = (0, 0.41, 0)", "distance_to_the_next_conduction_band_eV": 0.0, "hole_mass_mₑ": 0.53, "hole_masses_by_direction_mₑ": {"along c": 0.21, "along b": 1.2, "along a": 20}, "hole_density_of_states_mass_mₑ": 1.7, "effective_density_of_valence_states_at_300_K_per_cm3": 5.4e+19, "valence_top_at": "near k = (0, 0.41, 0)", "distance_to_the_next_valence_band_eV": 0.0}, "ground_state": {"method": "r²SCAN+rVV10", "program": "dft", "energy_above_hull_meV_per_atom": 4, "magnetic_order": "none"}, "notes_on_the_results": {"notes": ["The gap of these bands, 0.21 eV, is well under HSE06's with spin–orbit coupling, 0.53, so a light band's mass is probably too light.", "The remaining notes are on the crystal's structure and ground state.", "In r²SCAN+rVV10, a gap as narrow as this crystal's is often half the real one, or less."], "on_the_method": {"known_error": "These bands' gap is far from HSE06's, which our tests don't cover, and a light band's mass can then be off by a factor of two or more."}}, "run_times": {"this_property": ["r²SCAN+rVV10 single point with band energies, 6 runs (26 atoms, 40 k-points): from 35 s (bands at 24 k-points) to 1.8 min (bands at 320 k-points) on 16 vCPUs (Intel Xeon), summing to 8.6 min.", "BoltzTraP2, band interpolation and Boltzmann transport (26 atoms, 6 bands, 479 irreducible k-points): 6 s on 4 vCPUs (AMD EPYC).", "Together these used 2.3 vCPU-hours."]}}